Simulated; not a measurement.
{"material": "amorphous Ta₆₅Al₂₇Zr₈ oxide", "nominal_atomic_percent": {"Al": 8.46, "O": 68.65, "Ta": 20.38, "Zr": 2.51}, "how_its_cells_were_made": "The learned potential PET-MAD-S 1.6 cooled 6 melts of about 100 atoms (starting temperature 4100 to 4300 K) at 91 to 95 K/ps, with its pressure corrected to DFT's, to 45% of their starting temperature, and then to 300 K in a few ps. VASP, in r²SCAN+rVV10 without spin, then relaxed each glass's atoms and volume at 0 K. Springs kept the hot anions from pairing. So fast a quench leaves more disorder than a real glass has, and the composition may really crystallise or unmix.", "cell": "Number 4 of 6. One cell's values scatter about the glass's.", "atoms_in_the_cell": {"Al": 9, "O": 70, "Ta": 21, "Zr": 2}, "structure": {"method": "A learned potential's quench, last relaxed in r²SCAN+rVV10 by our DFT code.", "cubic_cell_side_angstrom": 11.076, "positions_angstrom": {"Al": [[9.21, 4.83, 8.71], [1.69, 9.71, 8.2], [8.79, 7.51, 7.47], [3.71, 5.59, 1.66], [9.79, 3.61, 10.96], [2.67, 1.16, 8.8], [8.18, 10.26, 9.27], [7.1, 8.27, 0.51], [1.11, 4.84, 9.76]], "O": [[10.74, 4.23, 1.26], [7.16, 6.81, 7.06], [0.99, 6.27, 10.81], [4.24, 4.44, 7.72], [2.01, 5.06, 1.96], [1.87, 2.61, 7.93], [5.29, 0.1, 10.95], [7.91, 9.77, 11.06], [1.17, 0.17, 7.5], [4.45, 5.39, 11.03], [8.2, 3.95, 7.57], [0.92, 8.02, 1.59], [5.94, 5.43, 9.01], [0.84, 9.08, 9.68], [9.86, 10.72, 9.37], [6.85, 10.5, 3.16], [9.59, 9.41, 3.5], [7.98, 1.26, 5.39], [5.71, 6.97, 3.03], [4.34, 9.52, 3.26], [7.52, 0.65, 8.48], [10.65, 4.1, 9.44], [4.6, 4.56, 2.82], [8.1, 6.09, 4.05], [0.6, 1.54, 1.73], [10.31, 10.31, 1.08], [7.14, 3.35, 3.71], [6.94, 5.04, 1.62], [1.32, 0.92, 10.06], [8.39, 4.44, 10.3], [2.25, 5.38, 8.59], [2.59, 5.89, 5.95], [7.18, 6.86, 10.65], [7.63, 8.41, 2.21], [3.39, 2.47, 1.42], [3.6, 3.33, 5.38], [0.81, 3.54, 5.97], [3.21, 9.77, 6.02], [3.81, 1.12, 7.31], [9.62, 6.44, 8.48], [5.01, 8.06, 5.41], [7.99, 9.01, 7.98], [3.32, 7.27, 1.65], [1.82, 3.59, 10.73], [9.76, 7.73, 6.01], [5.59, 9.08, 8.87], [9.66, 1.92, 10.95], [6.15, 3.14, 10.77], [4.47, 7.19, 7.58], [5.87, 10.28, 6.39], [3.13, 10.37, 9.05], [6.19, 2.68, 6.95], [3.36, 7.64, 9.89], [9.56, 6.77, 0.94], [3.82, 2.0, 9.86], [5.73, 5.17, 5.26], [9.85, 1.96, 7.47], [3.03, 0.83, 4.33], [1.8, 8.21, 7.3], [1.52, 10.28, 2.89], [0.17, 1.01, 4.99], [2.32, 7.89, 4.25], [5.67, 1.79, 2.21], [5.4, 8.6, 0.54], [7.42, 8.52, 5.0], [5.41, 1.35, 4.66], [2.86, 9.53, 0.58], [8.61, 0.97, 2.48], [1.96, 2.81, 3.38], [10.62, 6.65, 3.49]], "Ta": [[11.04, 6.25, 1.68], [4.47, 9.59, 10.36], [4.3, 0.2, 5.87], [4.89, 1.93, 0.24], [0.45, 1.81, 6.77], [1.53, 3.26, 1.43], [7.1, 1.44, 3.62], [8.68, 10.18, 2.04], [6.07, 8.69, 3.67], [3.05, 7.75, 6.02], [1.29, 0.94, 3.51], [4.06, 5.93, 9.08], [6.51, 5.2, 3.55], [6.09, 8.47, 7.1], [10.77, 0.46, 10.74], [9.19, 7.67, 4.29], [1.75, 8.07, 10.89], [6.66, 5.09, 10.9], [2.56, 4.13, 6.62], [2.72, 8.78, 2.65], [7.86, 1.9, 7.17]], "Zr": [[6.23, 4.68, 7.08], [4.1, 2.62, 3.51]]}}, "density": {"method": "The volume that VASP's r²SCAN+rVV10 gave after the learned potential's quench.", "known_error": "It was 4% from the measured density (root mean square) in 45 oxide glasses and dense films.", "g_per_cm3": 6.53}, "thermal_conductivity": {"method": "Calculated by the harmonic theory of Allen and Feldman, in r²SCAN+rVV10 without spin, by our plane-wave PAW DFT code. That relaxed the cell's atoms again at its volume, to 0.003 eV/Å, and found its force constants by perturbation theory, at 500 eV and Γ. They were interpolated to 4×4×4 wavevectors, with the long-ranged forces of the Born charges. A mode's diffusivity sums its couplings to the others by the heat flux, and we gave that sum's delta function a Gaussian's standard deviation of 1.2 meV, which is four spacings of the lower half of the modes. The modes have Bose–Einstein statistics, and the structure is frozen at every temperature. Anharmonicity, the long free paths of sound waves, any electrons' heat and a film's interfaces are left out.", "known_error": "It usually reads low, and it failed its check on films. For about 55 bulk oxide glasses at room temperature, it gave a median 0.8 of the measured value, and 0.65 to 1.1 for eight in ten. About a quarter of those were measured as diffusivities, which we multiplied by our own heat capacities. For 19 oxide and nitride films the median was 0.8 too, but that range was 0.5 to 1.6, and it predicted the changes between one laboratory's films no better than assuming none. In–Zn and In–Ga–Zn oxides read 0.45 to 0.75, and no oxide of Hf or Zr could be checked. Other temperatures are nearly unchecked, and the cold values can be much lower still, as Si₃N₄'s was at 100 K.", "at_300_k_w_per_m_k": 0.642, "along_x_y_and_z_at_300_k_w_per_m_k": [0.527, 0.738, 0.662], "by_temperature_w_per_m_k": {"100 K": 0.318, "150 K": 0.435, "200 K": 0.524, "250 K": 0.591, "300 K": 0.642, "400 K": 0.711, "500 K": 0.753, "600 K": 0.779}}, "dielectric_response": {"method": "Perturbation theory in r²SCAN+rVV10 by our DFT code, on a shifted 2×2×2 mesh, with the ions' part from the harmonic modes at Γ. One soft mode can dominate that part in a cell.", "known_error": "These weren't themselves checked against measurements. In 356 oxide cells both constants were a median 2% above those of a method in VASP, whose static constant erred by about 25% against measured oxides. That one was 1.6 to 1.8 times too high for five of nine films with much La or Zr, and only 0.4 to 0.6 of the four highest measured constants, those of Nb₂O₅, SrTa₂O₆, LaLuO₃ and a bismuth borate.", "electronic_dielectric_constant": 3.85, "static_dielectric_constant": 15.1, "mean_born_charges_e": {"Al": 3.19, "O": -2.27, "Ta": 5.73, "Zr": 4.89}}, "run_times": ["r²SCAN+rVV10 relaxation, perturbation theory with a field and Allen–Feldman sums in our DFT code (102 atoms): 419 s on 16 vCPUs (AMD EPYC)."]}